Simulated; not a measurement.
{"series": "Pb adatoms on bare faces of compounds and semiconductors", "what_changes": "the substrate", "about": "These values are gathered from the members' own records, and the series may have further members that aren't given here. A pair of members is compared in the methods that have both. The methods disagree on it if two put it in opposite orders, each by more than any stated margin, and it's otherwise too close to tell if one is within that margin. Signs are counted likewise. A percentage is null where the mean size is within the margin. Agreement between methods doesn't show that they're right.", "quantities": [{"quantity": "barrier for hopping, in the easiest direction, in eV"}, {"quantity": "barrier for hopping, in any other direction, in eV"}, {"quantity": "adsorption energy, in eV", "methods_and_checks": ["Plane-wave PAW in the DFT code. Sites and paths were searched on a learned potential that was corrected to each member's first method, and were converged in every semilocal one, while any hybrid's values are single points. An adsorption energy is from the clean slab and the free atom, and is negative where the atom binds. Against 26 measured adsorption energies of metal atoms, nearly all on metals, r²SCAN+rVV10's median error is 26% (0.53 eV; always guessing the measured median gives 15%), and it binds too strongly in 21. That misses our mark of 10%."], "members": [{"member": "bare AlN(10-10)", "note": "Its own record lists a doubt.", "r²SCAN+rVV10": -2.559, "rev-vdW-DF2": -2.638, "PBEsol": -2.749, "HSE06+D3(BJ)": -2.696}, {"member": "bare CoSi₂(111), ending in a Si–Co–Si trilayer", "r²SCAN+rVV10": -4.466, "rev-vdW-DF2": -4.263, "RPBE": -3.721}, {"member": "bare GaAs(110)", "note": "Its own record lists a doubt.", "r²SCAN+rVV10": -2.533, "rev-vdW-DF2": -2.602, "PBEsol": -2.767, "HSE06+D3(BJ)": -2.675}, {"member": "bare GaN(10-10)", "note": "Its own record lists a doubt.", "r²SCAN+rVV10": -2.599, "rev-vdW-DF2": -2.697, "PBEsol": -2.651, "HSE06+D3(BJ)": -2.744}, {"member": "bare Ge(100), with buckled dimers (p(2×2))", "note": "Its own record lists a doubt.", "r²SCAN+rVV10": -3.009, "rev-vdW-DF2": -2.977, "PBEsol": -3.125, "HSE06+D3(BJ)": -3.094}, {"member": "bare InAs(110)", "r²SCAN+rVV10": -2.43, "rev-vdW-DF2": -2.538, "PBEsol": -2.658, "HSE06+D3(BJ)": -2.566}, {"member": "bare InP(110)", "r²SCAN+rVV10": -2.56, "rev-vdW-DF2": -2.674, "PBEsol": -2.753, "HSE06+D3(BJ)": -2.694}, {"member": "bare MgO(100)", "note": "Its own record lists a doubt.", "r²SCAN+rVV10": -1.296, "rev-vdW-DF2": -1.127, "PBEsol": -1.185, "HSE06+D3(BJ)": -1.42}, {"member": "bare NiAl(110)", "r²SCAN+rVV10": -3.614, "rev-vdW-DF2": -3.508, "RPBE": -2.931}, {"member": "bare NiSi(010), in the setting Pnma, whose b is the shortest axis", "note": "Its own record lists a doubt.", "r²SCAN+rVV10": -4.0, "rev-vdW-DF2": -3.921, "RPBE": -3.307}, {"member": "bare RuAl(110)", "note": "Its own record lists a doubt.", "rev-vdW-DF2": -4.098, "r²SCAN+rVV10": -4.184, "RPBE": -3.435}, {"member": "bare Si(100), with buckled dimers (p(2×2))", "note": "Its own record lists a doubt.", "r²SCAN+rVV10": -3.252, "rev-vdW-DF2": -3.163, "PBEsol": -3.352, "HSE06+D3(BJ)": -3.313}, {"member": "bare TaC(100)", "r²SCAN+rVV10": -3.156, "rev-vdW-DF2": -3.182, "RPBE": -2.434}, {"member": "bare TiN(100)", "note": "Its own record lists a doubt.", "r²SCAN+rVV10": -2.535, "rev-vdW-DF2": -2.532, "RPBE": -1.729}, {"member": "bare TiN(111), ending in Ti", "note": "Its own record lists a doubt.", "rev-vdW-DF2": -4.182, "r²SCAN+rVV10": -4.202, "RPBE": -3.592}, {"member": "bare WC(0001), ending in W", "r²SCAN+rVV10": -3.883, "rev-vdW-DF2": -3.805, "RPBE": -3.142}, {"member": "bare ZrN(100)", "note": "Its own record lists a doubt.", "r²SCAN+rVV10": -3.352, "rev-vdW-DF2": -3.152, "RPBE": -2.419}, {"member": "bare anatase TiO₂(101)", "note": "Its own record lists a doubt.", "r²SCAN+rVV10": -2.245, "rev-vdW-DF2": -2.384, "PBEsol": -2.541, "HSE06+D3(BJ)": -1.726}, {"member": "bare monoclinic ZrO₂(-111)", "note": "Its own record lists a doubt.", "r²SCAN+rVV10": -1.691, "rev-vdW-DF2": -1.732, "PBEsol": -1.85, "HSE06+D3(BJ)": -1.76}, {"member": "bare tetragonal W₂N(001), of the β-Mo₂N type", "note": "Its own record lists a doubt.", "rev-vdW-DF2": -4.197, "r²SCAN+rVV10": -4.348, "RPBE": -3.434}, {"member": "bare wurtzite ZnO(10-10)", "note": "Its own record lists a doubt, and the adatom is only metastable on the surface.", "r²SCAN+rVV10": -2.312, "rev-vdW-DF2": -2.492, "PBEsol": -2.399, "HSE06+D3(BJ)": -2.26}, {"member": "bare α-Al₂O₃(0001)", "r²SCAN+rVV10": -1.699, "rev-vdW-DF2": -1.805, "PBEsol": -1.805, "HSE06+D3(BJ)": -1.698}, {"member": "bare α-quartz SiO₂(0001), closed by siloxane bridges", "note": "Its own record lists a doubt.", "r²SCAN+rVV10": -0.385, "rev-vdW-DF2": -0.328, "PBEsol": -0.214, "HSE06+D3(BJ)": -0.477}, {"member": "bare β-Mo₂N(001)", "note": "Its own record lists a doubt.", "rev-vdW-DF2": -3.897, "r²SCAN+rVV10": -3.951, "RPBE": -3.063}, {"member": "bare β-Si₃N₄(0001)", "note": "Its own record lists a doubt, and the adatom is only metastable on the surface. A rearranged structure has an adsorption energy of -4.23 eV in r²SCAN+rVV10.", "r²SCAN+rVV10": -3.856, "rev-vdW-DF2": -3.908, "PBEsol": -3.979, "HSE06+D3(BJ)": -4.033}], "agreement": {"margin": 0.02, "all methods": {"on_each_member's_sign": {"agree": 25, "disagree": 0}, "on_each_pair's_order": {"agree": 278, "disagree": 10, "too_close_to_tell": 12}}, "rev-vdW-DF2 against r²SCAN+rVV10": {"on_each_member's_sign": {"agree": 25, "disagree": 0}, "on_each_pair's_order": {"agree": 288, "disagree": 2, "too_close_to_tell": 10}, "mean_difference": 0.0126, "mean_absolute_difference_as_percent_of_the_mean_size": 3.2, "mean_absolute_difference_in_changes_between_members_as_percent_of_their_mean_size": 10.7}, "PBEsol against r²SCAN+rVV10": {"on_each_member's_sign": {"agree": 14, "disagree": 0}, "on_each_pair's_order": {"agree": 82, "disagree": 4, "too_close_to_tell": 5}, "mean_difference": -0.114, "mean_absolute_difference_as_percent_of_the_mean_size": 6.7, "mean_absolute_difference_in_changes_between_members_as_percent_of_their_mean_size": 14.7}, "HSE06+D3(BJ) against r²SCAN+rVV10": {"on_each_member's_sign": {"agree": 14, "disagree": 0}, "on_each_pair's_order": {"agree": 87, "disagree": 1, "too_close_to_tell": 3}, "mean_difference": -0.0521, "mean_absolute_difference_as_percent_of_the_mean_size": 5.8, "mean_absolute_difference_in_changes_between_members_as_percent_of_their_mean_size": 15.5}, "RPBE against r²SCAN+rVV10": {"on_each_member's_sign": {"agree": 11, "disagree": 0}, "on_each_pair's_order": {"agree": 50, "disagree": 2, "too_close_to_tell": 3}, "mean_difference": 0.771, "mean_absolute_difference_as_percent_of_the_mean_size": 20.3, "mean_absolute_difference_in_changes_between_members_as_percent_of_their_mean_size": 18.1}}}]}